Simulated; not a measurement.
{"material": "amorphous Si₉₃Al₇ oxynitride with 37% N", "family": "silicate glasses and oxynitrides", "design": {"base": "Si", "second": "Al", "second_percent": 7, "third": null, "third_percent": 0, "fourth": null, "fourth_percent": 0, "nitrogen": 37}, "nominal_atomic_percent": {"Al": 2.63, "N": 23.08, "O": 39.3, "Si": 34.99}, "method": "One cell of this glass, which learned potentials quenched from the melt and DFT then relaxed. One cell's values scatter about the glass's. Springs kept the hot anions from pairing. So fast a quench leaves more disorder than a real glass has, and the composition may really crystallise or unmix. VASP then calculated the cells in r²SCAN+rVV10 at one k-point, without spin. A cell counts as relaxed if no force is over 0.15 eV/Å. A learned potential proposes how the ions follow a strain or a field, and directions in which it slides are pinned. That can leave one cell's modulus a fifth too high. The moduli are Voigt's averages, an upper bound. Neighbours are counted within 1.32 times the cation's usual distance to its three nearest anions, and their means are over the cations. The mean bond length averages each kind of bond's median. The formation energy is from the elements' crystals and molecules, whose runs had their own cutoff and k-meshes, with no correction. The electrons' responses are plain r²SCAN's. The spectrum is of independent electrons on a finer mesh, with the empty bands raised by HSE06's shift. Tauc's line is fitted where α is 30,000 to 200,000 per cm, and no gap is given where it ends well below the cells' lowest transitions. The index is at 633 nm, from ε∞ in a finite field, with that spectrum's dispersion.", "check_against_measurements": {"summary": "Against measurements on dense films and bulk glasses of oxides and oxynitrides, this method's mean error, and its root-mean-square error in a change, were: density 1% low and 5% (45 cases); Young's modulus 18% low and 21% (29 cases); index 1% high and 3% (34 cases); dielectric constant κ 3% low and 37% (76 cases); Tauc gap 13% low and 23% (31 cases, and 1 with no value). Over amorphous materials of all sorts, they were 1% high and 2% for 50 bond lengths, and 1% high and 13% for 53 coordination numbers. No formation energy or thermal conductivity was compared.", "properties": {"density": {"bar": "met", "least_change_taken_as_resolved": "12%"}, "Young's modulus": {"bar": "missed, with an error in a change of 21% (23% among films), against a bar of 11% and 64% for predicting no change", "least_change_taken_as_resolved": "26%"}, "refractive index": {"bar": "missed, with an error in a change of 4.1% among films, against a bar of 3.5% and 19% for predicting no change", "least_change_taken_as_resolved": "7%"}, "dielectric constant κ": {"bar": "missed, with an error in a change of 37% (45% among films), against a bar of 15% and 90% for predicting no change", "least_change_taken_as_resolved": "57%"}, "Tauc gap": {"bar": "missed, with an error in a change of 23%, against a bar of 9% and 39% for predicting no change", "least_change_taken_as_resolved": "26%"}, "mean bond length": {"bar": "missed, with an error in a change of 2.7% among films, against a bar of 2% and 22% for predicting no change", "least_change_taken_as_resolved": "4%"}, "mean coordination number": {"bar": "missed, with an error in a change of 13% (15% among films), against a bar of 10% and 69% for predicting no change", "least_change_taken_as_resolved": "17%"}}}, "atoms_in_the_cell": {"Al": 3, "N": 23, "O": 40, "Si": 35}, "density_g_per_cm3": 2.616, "youngs_modulus_gpa": 131.845, "mean_coordination": 3.974, "mean_bond_length_angstrom": 1.688, "formation_energy_ev_per_atom": -2.21, "static_dielectric_constant": 6.098, "refractive_index": 1.686, "tauc_gap_ev": 4.978, "bulk_modulus_gpa": 84.472, "shear_modulus_gpa": 53.169, "electronic_dielectric_constant": 2.792, "hse06_gap_between_levels_at_gamma_ev": 5.172, "failures": [], "structure_from_the_learned_potential": {"cubic_cell_side_angstrom": 10.885, "positions_angstrom": {"Al": [[4.626, 5.792, 4.891], [7.92, 4.809, 3.954], [6.896, 2.488, 2.083]], "N": [[5.037, 1.251, 9.108], [0.352, 10.503, 9.265], [10.676, 2.44, 4.435], [8.177, 8.433, 1.443], [0.507, 3.711, 0.081], [2.256, 3.164, 3.17], [9.824, 5.873, 1.11], [4.73, 3.762, 7.827], [1.681, 5.576, 1.854], [10.492, 8.458, 2.412], [10.8, 1.53, 7.166], [3.718, 9.623, 4.713], [2.068, 2.198, 9.038], [6.968, 1.86, 0.369], [9.527, 1.796, 9.627], [8.75, 6.45, 3.551], [2.002, 3.732, 6.677], [6.534, 2.162, 3.859], [5.58, 7.493, 5.27], [8.515, 0.884, 5.436], [4.319, 3.774, 5.095], [1.103, 6.413, 7.411], [8.687, 3.988, 10.446]], "O": [[7.116, 8.597, 7.389], [6.11, 4.953, 3.909], [7.198, 2.774, 8.698], [9.864, 10.65, 0.802], [8.698, 8.945, 5.02], [2.036, 0.991, 4.958], [9.703, 7.984, 7.808], [3.053, 2.93, 0.652], [3.488, 5.78, 3.42], [4.364, 6.351, 1.057], [1.251, 5.318, 4.689], [6.447, 10.091, 4.655], [8.155, 3.64, 5.3], [1.18, 1.169, 0.518], [5.003, 3.148, 2.268], [6.391, 10.203, 10.84], [3.551, 0.921, 2.971], [2.587, 8.026, 2.252], [10.54, 7.325, 5.434], [8.0, 6.562, 6.037], [8.293, 8.787, 9.75], [8.119, 3.86, 2.288], [1.506, 10.148, 3.224], [1.322, 9.488, 0.653], [3.64, 1.665, 6.925], [3.372, 5.928, 8.878], [4.524, 0.947, 0.845], [1.068, 6.218, 10.218], [6.077, 7.696, 10.614], [7.064, 5.715, 1.046], [5.562, 5.148, 9.944], [8.874, 10.551, 7.934], [2.912, 10.528, 8.373], [8.59, 10.621, 3.044], [3.371, 6.003, 6.116], [5.829, 6.254, 7.62], [6.302, 1.957, 6.535], [2.089, 8.254, 9.134], [0.969, 9.153, 6.99], [10.819, 3.866, 8.406]], "Si": [[7.37, 2.205, 5.334], [8.05, 10.345, 4.557], [6.613, 7.241, 6.612], [5.711, 0.798, 10.682], [1.251, 8.955, 2.184], [10.069, 0.622, 8.492], [1.932, 6.661, 8.917], [1.589, 9.618, 8.431], [7.977, 2.474, 10.063], [1.386, 2.268, 4.233], [5.755, 6.214, 0.236], [10.031, 1.605, 5.655], [1.736, 2.534, 10.725], [3.681, 3.267, 6.543], [2.028, 4.795, 3.355], [0.145, 7.737, 6.905], [9.325, 7.2, 2.11], [4.834, 5.307, 8.5], [3.411, 1.165, 8.468], [10.169, 3.408, 9.828], [5.197, 9.072, 4.863], [1.878, 5.424, 6.216], [5.798, 2.406, 8.022], [2.817, 10.78, 3.999], [7.208, 8.799, 0.052], [5.374, 3.414, 3.906], [3.772, 2.052, 1.836], [8.492, 8.984, 8.183], [1.029, 2.833, 7.76], [0.435, 10.696, 0.072], [8.446, 4.859, 0.961], [3.086, 6.538, 1.981], [9.286, 9.654, 1.934], [0.553, 5.357, 0.607], [8.99, 7.336, 4.969]]}}, "structure_relaxed_by_dft": {"cubic_cell_side_angstrom": 10.874, "positions_angstrom": {"Al": [[4.628, 5.784, 4.888], [7.929, 4.793, 3.98], [6.87, 2.485, 2.093]], "N": [[5.015, 1.252, 9.114], [0.341, 10.494, 9.243], [10.673, 2.46, 4.394], [8.166, 8.434, 1.44], [0.493, 3.7, 0.084], [2.284, 3.115, 3.111], [9.819, 5.862, 1.113], [4.731, 3.754, 7.81], [1.696, 5.559, 1.836], [10.484, 8.459, 2.412], [10.782, 1.553, 7.147], [3.708, 9.598, 4.725], [2.06, 2.206, 9.027], [6.937, 1.857, 0.387], [9.505, 1.791, 9.611], [8.736, 6.439, 3.543], [1.997, 3.733, 6.678], [6.527, 2.163, 3.87], [5.585, 7.484, 5.263], [8.524, 0.88, 5.418], [4.267, 3.764, 5.072], [1.1, 6.399, 7.39], [8.664, 3.974, 10.456]], "O": [[7.117, 8.572, 7.384], [6.121, 4.944, 3.967], [7.182, 2.76, 8.704], [9.863, 10.657, 0.806], [8.697, 8.931, 5.02], [2.022, 0.982, 4.961], [9.702, 7.975, 7.806], [3.055, 2.97, 0.639], [3.509, 5.761, 3.398], [4.38, 6.386, 1.059], [1.269, 5.271, 4.653], [6.442, 10.086, 4.657], [8.183, 3.607, 5.321], [1.207, 1.165, 0.514], [4.998, 3.168, 2.285], [6.346, 10.196, 10.861], [3.595, 0.93, 3.018], [2.581, 8.018, 2.258], [10.541, 7.311, 5.413], [8.004, 6.535, 6.031], [8.286, 8.83, 9.745], [8.101, 3.854, 2.305], [1.521, 10.17, 3.191], [1.321, 9.47, 0.638], [3.637, 1.657, 6.924], [3.376, 5.924, 8.861], [4.471, 0.983, 0.867], [1.073, 6.203, 10.199], [6.095, 7.68, 10.562], [7.055, 5.719, 1.066], [5.562, 5.134, 9.94], [8.865, 10.544, 7.891], [2.906, 10.512, 8.374], [8.574, 10.612, 3.037], [3.37, 5.999, 6.099], [5.834, 6.23, 7.606], [6.298, 1.933, 6.538], [2.071, 8.242, 9.113], [0.966, 9.151, 6.962], [10.79, 3.871, 8.402]], "Si": [[7.364, 2.183, 5.339], [8.049, 10.333, 4.557], [6.618, 7.219, 6.602], [5.662, 0.806, 10.703], [1.253, 8.955, 2.178], [10.05, 0.63, 8.466], [1.929, 6.646, 8.895], [1.576, 9.609, 8.412], [7.956, 2.461, 10.072], [1.389, 2.242, 4.193], [5.761, 6.213, 0.231], [10.02, 1.647, 5.631], [1.741, 2.545, 10.712], [3.669, 3.258, 6.535], [2.059, 4.763, 3.321], [0.147, 7.727, 6.888], [9.317, 7.197, 2.106], [4.835, 5.292, 8.493], [3.395, 1.164, 8.469], [10.138, 3.404, 9.821], [5.193, 9.066, 4.875], [1.876, 5.414, 6.193], [5.786, 2.393, 8.022], [2.826, 10.769, 4.004], [7.194, 8.808, 0.053], [5.368, 3.407, 3.927], [3.715, 2.103, 1.886], [8.49, 8.98, 8.172], [1.019, 2.842, 7.755], [0.443, 10.692, 0.062], [8.435, 4.851, 0.978], [3.089, 6.537, 1.972], [9.278, 9.654, 1.928], [0.551, 5.344, 0.6], [8.987, 7.321, 4.958]]}}, "run_times": ["melt and quench on the learned potential PET-MAD-S 1.6 (with VASP's single points, to correct its pressure), 6 runs (96 to 101 atoms): 6,114 to 8,277 s each on 4 vCPUs (AMD EPYC).", "r²SCAN+rVV10 relaxation in VASP, 6 runs (96 to 101 atoms): 213 to 512 s each on 16 vCPUs (AMD EPYC).", "r²SCAN response to a field in VASP, 4 runs (101 atoms): 1,028 to 1,506 s each on 16 vCPUs (AMD EPYC).", "r²SCAN response to a field in VASP (again, by damped steps, as the Born charges had missed their sum rule), 2 runs (101 atoms): 1,107 to 2,225 s each on 16 vCPUs (AMD EPYC).", "r²SCAN+rVV10 force constants in VASP, 4 runs (101 atoms): 440 to 708 s each on 16 vCPUs (AMD EPYC).", "r²SCAN+rVV10 elastic constants in VASP, 6 runs (96 to 101 atoms): 576 to 1,299 s each on 16 vCPUs (AMD EPYC, Intel Xeon).", "HSE06 levels in VASP, 4 runs (101 atoms): 117 to 405 s each on 16 vCPUs (AMD EPYC).", "r²SCAN optical spectrum in VASP, 4 runs (101 atoms): 381 to 745 s each on 16 vCPUs (AMD EPYC)."]}